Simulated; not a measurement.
{"formula": "AgGeO(AsO4)", "space_group": "C2/c", "property": "Bader charges", "method": {"name": "r²SCAN, with Bader's analysis of the density", "program": "our DFT code", "known_error": "In our tests on over 100 crystals, our DFT code's and VASP's mean charges of an element differed by 0.01 e in the median, and by about 0.3 e at most, in perchlorates, where our DFT code's match a calculation with all the electrons."}, "notes": ["A Bader charge is not an oxidation state: in a salt it's usually smaller, and in an alloy it also counts how the atoms share the space.", "Our own script averages the atoms' charges, and gives any maximum of the density on a bond between two like atoms of a non-metal or metalloid to those atoms.", "The remaining notes are on the crystal's structure and ground state.", "r²SCAN puts Cu's and Ag's filled d levels too high, so such a compound's gap is typically 0.8 to 1.5 eV too narrow, and can close."], "values": {"mean_charges_e": {"Ag": 0.74, "Ge": 2.6, "As": 2.84, "O": -1.24}, "mean_basin_volumes_Å3": {"Ag": 16.8, "Ge": 6.2, "As": 7.4, "O": 12.4}}, "structure": {"cell": {"a": 6.707, "b": 8.81, "c": 6.83, "beta": 113.94}, "sites": [["Ag", "4e", 0, 0.334, 0.25], ["Ge", "4a", 0, 0, 0], ["As", "4e", 0, 0.6884, 0.25], ["O", "4e", 0, 0.0656, 0.25], ["O", "8f", 0.104, 0.2001, 0.6109], ["O", "8f", 0.195, 0.4262, 0.9226]], "relaxed_in": "r²SCAN", "starting_structure": "a calculated one from the Alexandria database"}, "ground_state": {"method": "r²SCAN", "program": "our DFT code", "energy_above_hull_meV_per_atom": 40, "magnetic_order": "none"}, "run_times": {"this_property": ["Our DFT code, r²SCAN single point with Bader charges (16 atoms, 245 k-points): 11 s on 16 vCPUs (AMD EPYC)."]}}